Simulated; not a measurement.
{"property": "binding of a point defect to a dislocation", "host": "GaAs", "host_structure": "zinc-blende", "dislocation": "Frank partial of vacancy type", "burgers_vector": "1/3⟨111⟩, 3.27 Å long", "line": "⟨110⟩", "fault_plane": "{111}", "core": "As core", "form": "a bonding that the learned potential proposed, split or spread over 10 Å", "defect": "Ga vacancy", "series": ["Substitutes for Ga, and its vacancy, at the Frank partial of vacancy type (As core) in GaAs, by defect", "Ga vacancy at the dislocations of GaAs, by dislocation"], "definition": "The defect's energy in the perfect crystal less that at its best place found at the core, each over the same cell without it, so that a positive value means attraction. The defect is defined by the atoms added and removed, and may take any shape. The main value has the Fermi level 58% of the way up each method's own gap, which is about as near to the middle as the clean cores stay neutral in both r²SCAN and HSE06, and on each side the charge that HSE06 makes stable there, among those found. The cores' own bands keep their filling.", "cell": "A periodic cell of 616 atoms, 16.0 Å long along the line, has two straight dislocations of opposite sign, joined by a ribbon of intrinsic stacking fault. Each lies 18 Å from the nearest other, and the cell was strained to cancel its mean stress, except along the line. The two cores are chemically unlike, and can carry opposite charges, which shifts each one's electrostatic potential. One dislocation takes the defect.", "method": "Plane-wave PAW DFT in our DFT code, at 0 K, with no vibrations or spin–orbit coupling. Every run has a cutoff of 330 eV (the middle of its fade, and below the program's default for many elements), with our DFT code's larger frozen core for As, and Gaussian smearing of 0.01 eV. r²SCAN relaxed the structures, at its own lattice. The values in HSE06 and a dielectric-dependent r²SCAN hybrid (8.6% exact exchange, which is 1/ε∞ in r²SCAN) are single points on those. Each supercell's energy follows our DFT code's search for lower electronic states, magnetic ones included. The reference is a perfect supercell of 576 atoms with the same length along the line. Forces are under 0.02 eV/Å, at the k-point (¼, ¼, ¼). Charged cells have Kumagai and Oba's correction, with r²SCAN's static permittivity (a mean of 13.7), and the two cells are aligned by the potential at the atoms farthest from the cores. A charge counts only where our own test finds its carriers bound to the defect, and not spread through the cell or along a core. A carrier that only a hybrid's own relaxation would trap is missed.", "search": "At the core the learned potential PET-MAD made 63 relaxations, from unlike sites and from random leaps. At each charge of the main search another learned potential relaxed 43 starts. In 160 more in all, a neighbour had filled the vacancy. DFT relaxed 49 structures: the lowest of those and some sites picked for their strain or bonding, and at other charges its own lowest and some with a bond opened. The perfect crystal was searched likewise, with 22 in DFT.", "known_errors": "This kind of calculation missed its small check against measurements. In Si, r²SCAN binds neutral O 44% and neutral B 90% more strongly than measured, and neutral Au 53% more weakly, though measurements average over sites. A weaker check of sites, mostly against images of nitride alloys, passed with 9 of 10: in eight cases in GaN, AlN and diamond (four from one experiment) r²SCAN puts the solute on the observed side of the core, as its size alone would, and in GaN it picks the dislocation that gathers more Al, but not the one that gathers more Mg. Binding energies in other hosts, and the charge levels, are unchecked. In 15 repeats, a cell with 1.8 times the atoms changed r²SCAN's binding by 0.025 eV (3%) on average, and by up to 0.08 eV (20%) for a charged dopant in GaAs. In 5, a longer line changed it by 0.016 eV (1%) on average. In 29 random cases, two searches from different seeds, one twice as wide and neither with exchanges of atoms, gave main values within 0.05 eV in 25. For a vacancy and an interstitial in SiC they differed by 0.6 and 0.7 eV (19 and 66%). In 6 cases the energy at some charge differed by over 0.1 eV, so the other charges and the levels are less sure. On 67 bindings in 14 semiconductors, r²SCAN in VASP differed by 0.024 eV (2%) on average, and at most by 0.18 eV (43%), for Cu in InP. That leaves out five in which VASP ended in another spin state, and those in which it gave no value. In 58 tests of r²SCAN, PBEsol and RPBE on small cells, these settings gave forces within 0.5% of those at 600 eV with the default cores.", "doubts": ["A charged defect's binding here includes the electrostatic potential of a charged line, which depends on the distance to the other core, and in a real crystal on its screening."], "charge": {"at_the_core": -1, "in_the_perfect_crystal": -3}, "binding_energy_eV": {"r²SCAN": 2.47, "HSE06": 2.62, "dielectric-dependent r²SCAN hybrid": 2.52}, "by_charge": {"+3": {"r²SCAN at the core": "2 As + 1 Ga at 1.77–2.65 Å from the defect's middle, 0.0 μB, but not stable while the clean core is neutral, so the core itself may hold these carriers", "r²SCAN in the perfect crystal": "1 As at 2.26 Å from the defect's middle, 0.0 μB"}, "+2": {"r²SCAN at the core": "1 As + 1 Ga at 1.63–2.33 Å from the defect's middle, 1.0 μB, but not stable while the clean core is neutral, so the core itself may hold these carriers", "r²SCAN in the perfect crystal": "1 As + 3 Ga at 2.26–2.69 Å from the defect's middle, 1.0 μB, and metastable, as freeing carriers to a band gains 0.21 eV"}, "+1": {"r²SCAN at the core": "3 As at 2.13–2.58 Å from the defect's middle, 0.0 μB, but not stable while the clean core is neutral, so the core itself may hold these carriers", "r²SCAN in the perfect crystal": "2 Ga + 1 As at 2.00–2.32 Å from the defect's middle, 0.0 μB"}, "0": {"r²SCAN at the core": "3 As at 2.02–2.64 Å from the defect's middle, 1.0 μB, but not stable while the clean core is neutral, so the core itself may hold these carriers", "r²SCAN in the perfect crystal": "4 As at 2.26–2.29 Å from the defect's middle, 3.0 μB"}, "−1": {"r²SCAN at the core": "4 As at 1.94–2.74 Å from the defect's middle, 0.0 μB", "r²SCAN in the perfect crystal": "4 As at 2.21–2.26 Å from the defect's middle, 0.0 μB"}, "−2": {"r²SCAN in the perfect crystal": "4 As at 2.17–2.35 Å from the defect's middle, 1.0 μB"}}, "charge_levels": {"about": "Transitions between the charges that count, in eV above the perfect crystal's valence edge, so with no shallow, hydrogen-like ones. HSE06 has only the charges that r²SCAN makes stable, or nearly so, in or near its gap, at the core or in the crystal. The core's are given only within the window in which the clean core stays neutral, as judged by the clean array's bands and by opening or forming a bond to trap two carriers, with like trials of one. Here it's narrowed by a deeper trap, which separate runs found by relaxing a guest's charged form without the guest.", "r²SCAN": {"crystal's_gap": 0.96, "in_the_perfect_crystal": {"+1/−1": 0.19, "−1/−2": 0.3, "−2/−3": 0.53}, "window": [0.5, 0.77], "at_the_core": "none found"}, "HSE06": {"crystal's_gap": 1.36, "in_the_perfect_crystal": {"+3/+1": 0.19, "+1/−2": 0.51, "−2/−3": 0.71}, "window": [0.74, 1.06], "at_the_core": "none found"}}, "structures_in_r²SCAN": {"about": "Of the main states. Atoms are given in Å from the middle of the defect, with z along the line, and at the core y normal to {111}. The crystal's nearest neighbours are 2.45 Å apart.", "clean_core": {"period_ang": 8.02, "in_8.02_ang_of_line": {"rings_of_3_4_5_or_7_atoms": {"5": 7, "7": 7}, "atoms_without_their_four_usual_neighbours": {"As bonded to 1 As and 2 Ga": 1, "As bonded to 1 As and 3 Ga": 5, "As bonded to 3 Ga": 1}}, "shortest_and_longest_bonds_ang": {"Ga–As": [2.4, 2.64], "As–As": [2.52, 2.53]}, "least_and_greatest_bond_angle_deg": [88, 135]}, "at_the_core": {"ang_from_the_core's_middle": 4.5, "side": "away from the extra half-plane (stretched)", "clean_site's_Voronoi_volume_percent_over_the_crystal's": -2.4, "clean_site's_neighbours": {"As": 4}, "electron's_potential_energy_at_the_clean_site_over_the_far_atoms'_eV": 0.05, "nearest_atoms": "4 As at 1.94–2.74 Å from the defect's middle", "ang_off_its_site": 1.09, "host_atoms_that_moved_over_0.3_bonds": 5, "moment_added_to_the_cell_muB": 0.0, "charge_correction_eV": 0.05, "atoms": ["As 0.36 1.02 -1.61", "As 0.43 0.75 2.07", "As 1.27 -2.04 1.07", "As -2.38 -0.98 0.94", "As -0.19 3.10 1.17", "Ga 0.02 -0.73 -3.27", "Ga 2.78 1.48 -1.21", "Ga -3.61 -0.19 -1.00", "Ga 0.92 -3.67 -0.73", "Ga -1.48 3.59 -0.91", "As 3.95 0.73 0.82", "As -2.49 -1.07 -3.11", "Ga 2.71 1.45 2.79", "Ga 3.72 -1.70 0.99", "As -0.18 3.07 -2.90", "As 1.52 -2.67 -2.90"]}, "in_the_perfect_crystal": {"nearest_atoms": "4 As at 2.18 Å from the defect's middle", "ang_off_its_site": 0.0, "host_atoms_that_moved_over_0.3_bonds": 0, "moment_added_to_the_cell_muB": 0.0, "charge_correction_eV": 0.48, "atoms": ["As 1.03 -0.73 -1.77", "As 1.03 -0.73 1.78", "As 0.00 2.18 0.00", "As -2.05 -0.73 0.00", "Ga -1.09 3.23 1.89", "Ga -3.41 -0.05 -1.89", "Ga -3.41 -0.06 1.89", "Ga 2.18 3.23 0.00", "Ga -1.09 3.23 -1.89", "Ga -2.32 -3.13 0.00", "Ga 3.34 -0.06 2.01", "Ga 3.34 -0.06 -2.01", "Ga 1.16 -3.13 -2.01", "Ga 1.16 -3.13 2.01", "Ga 0.08 -0.06 -3.90", "Ga 0.08 -0.06 3.90"]}}, "run_times": ["r²SCAN relaxation of the host alone in the dipole's cell, with a search for lower electronic states, in our DFT code (616 atoms): 56 s on one H200.", "a search of a defect's sites and shapes, with the learned potential PET-MAD, 2 runs (576 to 616 atoms): 206 to 350 s each on 16 vCPUs (AMD EPYC).", "r²SCAN relaxation of the defect in the dipole's cell, with a search for lower electronic states, in our DFT code, 49 runs (615 atoms): 56 to 347 s each on one H100.", "relaxations with a learned potential, and not DFT, 24 runs (575 to 615 atoms): 4 to 15 s each on one shared H100.", "HSE06 single point of the defect in the dipole's cell, with a search for lower electronic states, in our DFT code, 5 runs (615 atoms): 119 to 135 s each on one H100.", "HSE06 single point of the host alone in the dipole's cell, with a search for lower electronic states, in our DFT code (616 atoms): 108 s on one H200.", "r²SCAN relaxation of carriers that the clean core traps, in the dipole's cell, with a search for lower electronic states, in our DFT code, 2 runs (616 atoms): 76 to 83 s each on one H200.", "HSE06 single point of carriers that the clean core traps, in the dipole's cell, with a search for lower electronic states, in our DFT code (616 atoms): 102 s on one H200.", "r²SCAN relaxation of carriers that the clean core traps, in the dipole's cell, with a search for lower electronic states, in our DFT code, 6 runs (616 atoms): 65 to 167 s each on one H100.", "r²SCAN relaxation of the host after the guest has left, in the dipole's cell, with a search for lower electronic states, in our DFT code (616 atoms): 74 s on one H100.", "HSE06 single point of carriers that the clean core traps, in the dipole's cell, with a search for lower electronic states, in our DFT code, 2 runs (616 atoms): 119 to 142 s each on one H100.", "dielectric-dependent r²SCAN hybrid single point of the defect in the dipole's cell, with a search for lower electronic states, in our DFT code (615 atoms): 159 s on one H100.", "dielectric-dependent r²SCAN hybrid single point of the host alone in the dipole's cell, with a search for lower electronic states, in our DFT code (616 atoms): 134 s on one H200.", "r²SCAN relaxation of the host alone in the perfect supercell, with a search for lower electronic states, in our DFT code (576 atoms): 41 s on one H100.", "r²SCAN relaxation of the defect in the perfect supercell, with a search for lower electronic states, in our DFT code, 22 runs (575 atoms): 47 to 569 s each on one H100.", "HSE06 single point of the defect in the perfect supercell, with a search for lower electronic states, in our DFT code, 6 runs (575 atoms): 97 to 391 s each on one H100.", "HSE06 single point of the host alone in the perfect supercell, with a search for lower electronic states, in our DFT code (576 atoms): 87 s on one H200.", "dielectric-dependent r²SCAN hybrid single point of the defect in the perfect supercell, with a search for lower electronic states, in our DFT code (575 atoms): 124 s on one H100.", "dielectric-dependent r²SCAN hybrid single point of the host alone in the perfect supercell, with a search for lower electronic states, in our DFT code (576 atoms): 114 s on one H200."]}